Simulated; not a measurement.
{"formula": "BaSi6ON8", "space_group": "Imm2", "property": "surface energy and band edges", "of": {"face": "(0 1 0)", "termination": "2 N, with N at 0.33 Å beneath it as cut"}, "method": {"name": "r²SCAN on a slab, with HSE06 for the band edges that are marked so", "program": "dft", "known_error": "In our tests on ten faces, ionisation energies were on average 0.4 eV off in HSE06 and 0.8 in r²SCAN, and up to 1.1 and 1.7 too low (MgO), and seven faces' affinities 0.3 and 0.4 eV off on average, and up to 0.9 and 1.2; the surface energy is untested."}, "notes": ["The band edges are the crystal's own, and leave out the face's states in the gap.", "The cut breaks 15.3 Ba–N (3.17 to 3.38 Å) and 10.2 Si–N (1.74 Å) bonds per nm², for the two new faces together.", "The slab is bare and stoichiometric. A learned potential (PET-OMat) chose its cut and starting positions, from which r²SCAN relaxed it, with its middle held. A reconstruction may have been missed.", "The remaining notes are on the crystal's structure and ground state.", "The gap in r²SCAN is typically 20 to 30% too narrow, by our tests."], "caution": "Some of these results are doubtful; see the notes after them.", "values": {"surface_energy_J_per_m2": 2.31, "ionisation_energy_eV": 6.19, "electron_affinity_eV": 1.4, "ionisation_energy_hse06_eV": 6.75, "electron_affinity_hse06_eV": 1.13, "gap_at_face_eV": 4.22, "empty_surface_states_below_conduction_bottom_eV": 0.58, "tensile_surface_stress_averaged_over_directions_N_per_m": 0.7, "outer_atoms_move_out_from_slab_middle_A": {"N": -0.23}}, "structure": {"cell": {"a": 8.12, "b": 9.717, "c": 4.841}, "sites": [["Ba", "2a", 0, 0, 0], ["Si", "4d", 0, 0.339, 0.4615], ["Si", "8e", 0.1959, 0.3406, 0.9653], ["O", "2b", 0, 0.5, 0.379], ["N", "4c", 0.2282, 0, 0.4356], ["N", "4d", 0, 0.3121, 0.8111], ["N", "8e", 0.1747, 0.2776, 0.3037]], "relaxed_in": "r²SCAN", "starting_structure": "a calculated one from the Materials Project", "slab": {"atoms": 80, "thickness_A": 24.3, "surface_cell": {"a": 4.84, "b": 8.12, "gamma": 90.0}}}, "ground_state": {"method": "r²SCAN", "program": "dft", "energy_above_hull_meV_per_atom": 0, "magnetic_order": "none"}, "notes_on_the_results": {"notes": ["Relaxing moves Si atoms by up to 1.0 Å, so the values are of a face that has rearranged, and may no longer end as it was cut."]}, "run_times": {"this_property": ["The learned potential PET-OMat, first guess at the structure, which DFT may not use (16 atoms): 14 s on 4 vCPUs (AMD EPYC).", "The learned potential PET-OMat, screening and relaxations of candidate slabs, 3 runs (at most 128 atoms): from 3.4 min (1 face) to 11 min (12 faces) on 16 vCPUs, summing to 18 min.", "r²SCAN single point, 18 runs: from 13 s (64 atoms, 4 k-points, cell with vacuum) to 5.8 min (160 atoms, 32 k-points, cell with vacuum) on 16 vCPUs (AMD EPYC), summing to 19 min.", "r²SCAN single point, 7 runs: from 8 s (16 atoms, 54 k-points) to 29 s (32 atoms, 40 k-points) on 4 vCPUs (AMD EPYC), summing to 2.5 min.", "r²SCAN relaxation in a fixed cell, 8 runs (cell with vacuum): from 19 s (48 atoms, 8 k-points, 6 steps) to 2.3 min (160 atoms, 6 k-points, 7 steps) on 16 vCPUs (AMD EPYC), summing to 6.6 min.", "r²SCAN single point with band energies, 4 runs (cell with vacuum): from 76 s (96 atoms, 9 k-points, bands at 17 k-points) to 5.5 min (160 atoms, 15 k-points, bands at 17 k-points) on 16 vCPUs (AMD EPYC), summing to 9.4 min.", "r²SCAN single point with band energies, 2 runs (16 atoms, bands at 1 k-point): 8 s (32 k-points) and 8 s (45 k-points) on 4 vCPUs (AMD EPYC).", "HSE06 single point with band energies (16 atoms, 32 k-points, bands at 3 k-points): 14 s on 16 vCPUs (AMD EPYC).", "HSE06 single point, 4 runs (cell with vacuum): from 50 s (64 atoms, 4 k-points) to 3.8 min (96 atoms, 6 k-points) on 16 vCPUs (AMD EPYC), summing to 6.5 min.", "Together these used 16 vCPU-hours.", "These runs were for 5 cuts of its faces together."]}}